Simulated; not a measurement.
{"film": "amorphous In–Ga–Zn oxide (In:Ga:Zn = 5:1:6)", "defect": "one added H", "method": "Plane-wave PAW DFT in VASP 6.6.1, with the potentials In_d, Ga_d_GW, Zn, O and H, at 450 eV, in a periodic amorphous cell of about 72 metal atoms, made self-consistent at the one k-point (¼, ¼, ¼). Each run begins with a rough one in PBEsol, which in a charged cell gives a BRMIX warning, as it starts from neutral atoms. Every run is a single point at a structure that r²SCAN relaxed in our DFT code, in a cell that a learned potential had quenched. A defect's structure is a minimum from a search about one site. It needn't be the lowest there, nor its charge the stable one. The cell has one defect for about 100 O, and a uniform background cancels any charge. Its O are matched to the perfect film's by the least movement, which also names any vacant site, and a distance from the defect is from the nearest of that site and its H. r²SCAN and LAK are meta-GGAs, and HSE06 is a screened hybrid. A shift is a core electron's binding energy, as XPS sees it, less its element's mean in the perfect cell. An initial-state shift has no hole, and is that of the depth of r²SCAN's 1s level, for the metals too. A shift with the hole comes from the cost in total energy of taking an electron from one atom's O 1s, In 3d, Ga 2p or Zn 2p shell and out of the cell, while the valence electrons relax, without spin, and the atoms and the other core electrons are held. That cost less the 1s level's depth is set against its mean over eight O, or two atoms of that metal, drawn at random from the perfect cell, and the difference is added to the initial-state shift. A defect's cell is aligned with the perfect one on the levels of the half of the atoms that lie furthest from the defect. The atoms described are any hydroxyl's O, the nearest metal to any H on metal and, where electrons are trapped, the nearby metal or pair of metals whose spheres gain most s electrons in r²SCAN. Beside an H, those must also match the metals that hold the electrons in our DFT code. If that leaves no O or no metal, the most changed one is added, which is that within 4 Å whose 1s level the defect moves most, up or down. In, Ga and Zn count as bonded to O within 2.65, 2.35 and 2.5 Å, and to H within 2.45, 2.2 and 2.25, and H to O within 1.3.", "film's_making": "The film is modelled by 7 cubic, periodic and stoichiometric cells of 162 atoms, with no surface and no hydrogen of their own. A learned potential cooled each from a melt, at 10 K/ps from 1,900 to 700 K, at no pressure. 1 more of this film's cells was dropped for beginning to crystallise. r²SCAN relaxed the cells to zero pressure, though a cube keeps a shear stress of about 1 GPa, and aged them: it put a vacancy (neutral, and +2) or a proton at each O, or a hydride beside each metal atom, relaxed, undid that and relaxed again, and kept any form that was over 0.04 eV lower with no O–O or metal–metal bond. A wider search can still find lower ones. A sputtered or ALD film isn't made so, and its structure may differ.", "known_errors": "An initial-state shift can have the wrong sign beside a defect: in our first 450 or so defects, r²SCAN's hole added 0.4 to 1.0 eV at a hydroxyl, and took 0.3 to 1.0 eV from a metal with trapped electrons, 0.2 ± 0.1 from a hydride's metal and 0.1 ± 0.2 from an O beside a vacancy. Beside a charged defect that was alone, with no free carriers, the shifts would be roughly 0.2 eV higher for each positive charge and lower for each negative one, which can be 100% of them, and that isn't added. The few drawn atoms leave the zero of the shifts with a hole unsure by about 0.04 eV, or 8% of a shift of 0.5 eV. In five defects' cells, a cutoff of 600 eV or four k-points moved r²SCAN's shifts by at most 0.01 eV, or 2% of their mean size. Between gases, such shifts were within about 5% of those of PySCF with all electrons, though each metal had only two or three gases. No larger cell was tried, and no second code has repeated a film.", "lab_check": "Against hydroxyls' measured O 1s shifts in eight crystalline hydroxides and oxyhydroxides, r²SCAN's were 14% (0.16 eV) off on average, mostly too small, which passes our bar of 25%. LAK's and HSE06's were 12% off. In amorphous InGaZnO₄, ZnGa₂O₄ and ZnAl₂O₄, seven separations of O 1s from a metal's line, less the same in that metal's own oxide, were 92% (0.23 eV) off in r²SCAN, which misses that bar, though the sources themselves scatter by 0.1 to 0.3 eV. The shifts of metal–metal bonds in GaSe and InSe had the right sign and were 33% too small, but are too few for a test. No shift at a vacancy or a hydride was checked.", "series": "XPS shifts: added H atoms in amorphous In–Ga–Zn oxide (In:Ga:Zn = 5:1:6)", "cell": {"name": "cell 2, site 133", "atoms_with_no_defect": "In30 Ga6 Zn36 O90", "side_Å": 12.76, "film's_density_g/cm³": 6.14}, "charge": "+1", "hydrogen_is": "a hydroxyl", "atoms_within_4_Å_of_the_defect_or_described_below,_by_their_numbers_in_this_cell,_xyz_in_Å": "H 162: 0.00 0.00 0.00; O 96: -0.78 0.10 -0.59; O 149: 1.27 0.02 1.53; Zn 51: -2.52 0.28 0.59; Ga 34: -1.13 1.80 -1.67; Zn 60: 2.15 1.61 -0.69; Zn 37: 0.11 -1.12 2.58; O 125: -1.64 -0.20 2.32; In 7: -1.26 -1.25 -2.29; O 101: 0.74 2.02 -2.03; O 80: 3.03 -0.06 -1.06; O 158: -0.15 -2.80 1.75; Ga 33: 1.53 1.55 2.56; Zn 62: 3.17 -0.52 1.14; O 77: -2.99 1.47 -0.87; O 119: 0.71 -1.29 -3.12; O 133: -2.96 -1.72 0.46; O 122: -1.37 0.69 -3.22; Zn 40: -1.66 -3.15 0.61; O 114: -1.23 -3.13 -1.32; O 135: -0.03 2.50 2.70; Zn 59: 1.49 -3.25 0.92; Ga 32: -1.54 1.51 3.11; In 15: 2.59 -1.80 -2.10; O 83: 2.81 2.13 1.39", "atoms": [{"line": "O 1s of atom 96", "is": "a hydroxyl's O", "neighbours_(and_how_many_O_each_metal_has)": "Ga at 2.05 Å (5 O), Zn at 2.12 Å (5 O), In at 2.22 Å (5 O); H at 0.984 Å", "from_the_defect_Å": 0.98, "in_the_perfect_film": "Ga at 1.91 Å (5 O), Zn at 1.94 Å (4 O), In at 2.08 Å (5 O)", "moved_from_there_Å": 0.2, "initial-state_shift_in_r²SCAN_eV": 1.29, "of_which_the_change_from_the_perfect_film_eV": 1.63, "shift_with_the_hole_eV": {"r²SCAN": 2.09, "LAK": 2.22, "HSE06": 2.14}}, {"line": "In 3d of atom 7", "is": "the most changed metal within 4 Å", "neighbours": "O at 2.12, 2.14, 2.16, 2.16 and 2.22 Å; nearest metal Zn at 3.05 Å", "from_the_defect_Å": 2.89, "in_the_perfect_film": "O at 2.08, 2.15, 2.15, 2.18 and 2.22 Å; nearest metal Ga at 3.02 Å", "moved_from_there_Å": 0.05, "initial-state_shift_in_r²SCAN_eV": 0.97, "of_which_the_change_from_the_perfect_film_eV": 0.45, "shift_with_the_hole_eV": {"r²SCAN": 0.94, "LAK": 0.97, "HSE06": 1.0}}], "other_atoms_within_4_Å": {"columns": "the atom (and its neighbours), its distance from the defect in Å, its initial-state shift in r²SCAN, and the change in that from the perfect film, in eV", "rows": ["O 149 (GaZn2) 1.99 -0.04 0.46", "Zn 51 (5 O, was 4 O) 2.61 0.35 0.29", "Ga 34 (5 O) 2.70 0.52 0.40", "Zn 60 (4 O) 2.77 0.34 0.02", "Zn 37 (4 O) 2.82 -0.52 0.15", "O 125 (InGaZn2) 2.85 0.27 -0.11", "O 101 (In2GaZn) 2.96 0.00 0.12", "O 80 (In2Zn2) 3.21 0.31 0.03", "O 158 (Zn4) 3.30 -0.02 -0.01", "Ga 33 (4 O) 3.36 0.27 0.27", "Zn 62 (5 O) 3.40 -0.28 0.09", "O 77 (InGaZn2) 3.45 0.47 0.33", "O 119 (In4) 3.45 0.77 0.12", "O 133 (In2Zn2) 3.46 0.49 -0.05", "O 122 (In2GaZn) 3.56 0.72 0.36", "Zn 40 (4 O) 3.61 0.05 0.05", "O 114 (In2Zn2) 3.62 0.81 0.12", "O 135 (Ga2Zn) 3.68 0.13 0.06", "Zn 59 (4 O) 3.69 0.09 -0.02", "Ga 32 (4 O) 3.78 0.08 0.14", "In 15 (5 O) 3.79 0.15 0.00", "O 83 (InGaZn2) 3.79 0.17 0.15"]}, "initial-state_shifts_in_r²SCAN_of_the_cell's_89_O_other_than_a_hydroxyl's": {"mean_change_from_the_perfect_film_of_the_12_within_4_Å_eV": 0.13, "greatest_eV": {"here": 0.81, "at_the_same_sites_in_the_perfect_film": 0.75}, "number_over_+0.8_eV": {"here": 1, "at_the_same_sites_in_the_perfect_film": 0}}, "rough_addition_to_the_shifts_beside_the_defect_if_it_were_alone,_with_no_background_or_free_carriers,_as_a_point_charge_in_the_film's_calculated_static_permittivity_eV": 0.19, "mean_seconds_for_one_hole_on_16_vCPUs,_with_the_last_two_starting_from_r²SCAN's_orbitals": {"the start in PBEsol": 230, "r²SCAN": 335, "LAK": 423, "HSE06": 2349}, "run_times": ["r²SCAN ground state, with core levels and field gradients, in VASP, 2 runs (162 to 163 atoms): 488 to 599 s each on 16 vCPUs (AMD EPYC).", "single points with a core hole in r²SCAN, then LAK, then HSE06, in VASP, 2 runs (163 atoms): 3,179 to 3,499 s each on 16 vCPUs (Intel Xeon).", "LAK ground state, with core levels and field gradients, in VASP (163 atoms): 751 s on 16 vCPUs (AMD EPYC).", "HSE06 ground state, with core levels and field gradients, in VASP (163 atoms): 3,343 s on 16 vCPUs (AMD EPYC)."]}